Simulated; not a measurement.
{"formula": "Ca4PdN", "space_group": "C2/c", "property": "electric field gradients and quadrupole couplings", "method": {"name": "r²SCAN", "program": "dft", "known_error": "In our tests on 74 crystals, 83 quadrupole couplings of various elements lay typically 10% from the measured ones, and within 25% four times in five, though small ones can be far off."}, "notes": ["The gradients are for atoms at rest. Vzz is the tensor's principal value of largest size. A coupling is the size of eQVzz/h, for the isotope's tabulated quadrupole moment Q (Stone, IAEA, INDC(NDS)-0833, 2021). A site's number counts its element's sites in the structure's order."], "caution": "Some of these results are doubtful; see the notes after them.", "values": {"sites": {"Ca1": {"Vzz_1e21_V_per_m2": -5.62, "asymmetry": 0.37, "isotope": "43Ca", "quadrupole_coupling_size_MHz": 5.55, "highest_NQR_line_MHz": 1.17}, "Ca2": {"Vzz_1e21_V_per_m2": -3.69, "asymmetry": 0.7, "isotope": "43Ca", "quadrupole_coupling_size_MHz": 3.64, "highest_NQR_line_MHz": 0.739}, "Pd": {"Vzz_1e21_V_per_m2": null}, "N": {"Vzz_1e21_V_per_m2": -0.89, "asymmetry": 0.6, "Vzz_axis": "at 24° to its shortest bond (to Ca)", "isotope": "14N", "quadrupole_coupling_size_MHz": 0.44, "highest_NQR_line_MHz": 0.396}}}, "structure": {"cell": {"a": 8.416, "b": 14.205, "c": 6.307, "beta": 126.43}, "sites": [["Ca", "8f", 0.1399, 0.1946, 0.1503], ["Ca", "8f", 0.2348, 0.0362, 0.7097], ["Pd", "4e", 0, 0.6347, 0.25], ["N", "4e", 0, 0.0698, 0.25]], "relaxed_in": "r²SCAN", "starting_structure": "a calculated one from the Alexandria database"}, "ground_state": {"method": "r²SCAN", "program": "dft", "energy_above_hull_meV_per_atom": 96, "magnetic_order": "none"}, "notes_on_the_results": {"notes": ["In 10²¹ V/m², Vzz comes out as +6.34 (asymmetry 0.10) at Pd. That isn't given as a value, since it's what is left of large parts that cancel, on which our codes have disagreed.", "By Löwdin's projections, N's p orbital along the axis of Vzz holds 1.47 electrons, and the two across it 1.45 each on average. These counts move charge from anions to cations, so they compare only between sites with like neighbours, and to about 0.03 electron. In our tests an imbalance of under 0.2 electron followed the gradient poorly.", "At Ca1 and Ca2, a coarser mesh of k-points may change the gradient by up to a quarter, or by 0.04 × 10²¹ V/m² where it is small."]}, "run_times": {"this_property": ["r²SCAN single point with electric field gradients, 2 runs (12 atoms): 16 s (324 k-points) and 20 s (660 k-points) on 16 vCPUs (Intel Xeon).", "r²SCAN single point (12 atoms, 324 k-points): 22 s on 16 vCPUs (Intel Xeon).", "Together these used 15 vCPU-minutes."]}}